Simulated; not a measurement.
{"material": "amorphous Al₄₈Li₃₅Si₁₇ oxide", "nominal_atomic_percent": {"Al": 21.48, "Li": 15.66, "O": 55.26, "Si": 7.61}, "how_its_cells_were_made": "The learned potential PET-MAD-S 1.6 cooled 6 melts of about 102 atoms (starting temperature 3200 to 4100 K) at 88 to 110 K/ps, with its pressure corrected to DFT's, to 45% of their starting temperature, and then to 300 K in a few ps. VASP, in r²SCAN+rVV10 without spin, then relaxed each glass's atoms and volume at 0 K. Springs kept the hot anions from pairing. So fast a quench leaves more disorder than a real glass has, and the composition may really crystallise or unmix.", "cell": "Number 1 of 6. One cell's values scatter about the glass's.", "atoms_in_the_cell": {"Al": 22, "Li": 16, "O": 57, "Si": 8}, "structure": {"method": "A learned potential's quench, last relaxed in r²SCAN+rVV10 by our DFT code.", "cubic_cell_side_angstrom": 10.614, "positions_angstrom": {"Al": [[4.69, 4.78, 5.28], [8.81, 2.54, 0.34], [8.54, 6.22, 3.1], [0.34, 1.98, 8.85], [10.08, 6.3, 0.32], [10.32, 0.56, 4.0], [3.11, 2.38, 9.7], [1.21, 8.51, 5.24], [7.24, 5.08, 0.55], [6.09, 8.8, 10.4], [0.18, 9.07, 9.73], [5.17, 3.72, 8.02], [3.2, 6.75, 6.94], [2.09, 3.92, 7.0], [6.87, 2.89, 5.92], [6.79, 8.8, 7.41], [2.34, 1.18, 1.85], [0.73, 3.66, 0.57], [3.47, 7.42, 3.89], [10.32, 3.68, 3.35], [2.69, 3.17, 4.02], [5.49, 6.71, 1.74]], "Li": [[0.43, 8.1, 2.39], [6.27, 2.36, 10.16], [8.19, 5.03, 5.54], [2.67, 0.94, 5.32], [1.58, 6.29, 9.26], [7.66, 10.3, 1.63], [4.93, 9.68, 2.37], [2.94, 9.7, 7.48], [5.0, 2.03, 3.31], [2.24, 5.55, 2.14], [9.74, 10.16, 6.89], [0.18, 5.87, 6.81], [8.76, 6.97, 8.76], [5.15, 0.76, 7.59], [7.04, 3.96, 3.46], [8.3, 4.6, 8.06]], "O": [[0.57, 0.82, 10.23], [2.42, 8.27, 6.48], [4.29, 3.85, 3.88], [4.61, 3.21, 9.58], [2.29, 2.77, 5.65], [3.08, 1.58, 3.33], [6.21, 0.43, 2.59], [10.36, 1.49, 7.25], [9.72, 6.79, 1.97], [8.97, 4.66, 3.8], [6.93, 2.12, 4.35], [4.02, 0.01, 6.19], [0.64, 0.71, 2.38], [1.91, 5.67, 7.48], [8.05, 1.68, 9.48], [1.41, 4.07, 3.2], [5.39, 8.41, 6.52], [10.52, 9.32, 0.88], [1.01, 5.37, 0.42], [1.88, 2.87, 8.53], [10.49, 7.36, 9.58], [8.15, 7.11, 4.55], [7.39, 9.91, 10.49], [6.99, 5.78, 2.22], [10.01, 3.26, 1.67], [6.35, 5.03, 8.38], [5.69, 5.97, 0.04], [8.65, 0.1, 3.77], [5.94, 2.39, 7.25], [10.5, 7.5, 5.73], [6.42, 10.28, 5.12], [5.97, 8.32, 1.44], [10.17, 3.19, 9.86], [0.6, 10.17, 5.09], [9.0, 0.95, 1.14], [9.46, 9.96, 8.87], [8.58, 5.66, 10.25], [7.3, 3.38, 0.74], [6.63, 7.7, 8.95], [8.78, 6.12, 6.99], [3.46, 0.74, 9.21], [1.92, 9.24, 9.39], [3.04, 10.42, 1.05], [1.79, 7.85, 3.71], [6.88, 10.4, 8.07], [10.22, 2.27, 4.6], [4.5, 9.12, 9.86], [3.98, 4.29, 6.87], [0.28, 4.01, 6.59], [3.95, 6.52, 2.46], [4.39, 8.91, 4.07], [3.85, 6.34, 5.28], [8.37, 8.67, 6.7], [4.21, 6.65, 8.43], [2.22, 2.59, 0.68], [6.41, 4.51, 5.38], [8.5, 3.2, 6.46]], "Si": [[8.01, 0.09, 9.22], [4.97, 9.56, 5.44], [8.92, 7.36, 5.95], [7.09, 0.54, 3.93], [10.03, 2.73, 6.23], [3.19, 10.0, 10.09], [10.43, 0.3, 0.98], [5.63, 6.33, 9.02]]}}, "density": {"method": "The volume that VASP's r²SCAN+rVV10 gave after the learned potential's quench.", "known_error": "It was 4% from the measured density (root mean square) in 45 oxide glasses and dense films.", "g_per_cm3": 2.56}, "thermal_conductivity": {"method": "Calculated by the harmonic theory of Allen and Feldman, in r²SCAN+rVV10 without spin, by our plane-wave PAW DFT code. That relaxed the cell's atoms again at its volume, to 0.003 eV/Å, and found its force constants by perturbation theory, at 500 eV and Γ. They were interpolated to 4×4×4 wavevectors, with the long-ranged forces of the Born charges. A mode's diffusivity sums its couplings to the others by the heat flux, and we gave that sum's delta function a Gaussian's standard deviation of 1.4 meV, which is four spacings of the lower half of the modes. The modes have Bose–Einstein statistics, and the structure is frozen at every temperature. Anharmonicity, the long free paths of sound waves, any electrons' heat and a film's interfaces are left out.", "known_error": "It usually reads low, and it failed its check on films. For about 55 bulk oxide glasses at room temperature, it gave a median 0.8 of the measured value, and 0.65 to 1.1 for eight in ten. About a quarter of those were measured as diffusivities, which we multiplied by our own heat capacities. For 19 oxide and nitride films the median was 0.8 too, but that range was 0.5 to 1.6, and it predicted the changes between one laboratory's films no better than assuming none. In–Zn and In–Ga–Zn oxides read 0.45 to 0.75, and no oxide of Hf or Zr could be checked. Other temperatures are nearly unchecked, and the cold values can be much lower still, as Si₃N₄'s was at 100 K.", "at_300_k_w_per_m_k": 1.19, "along_x_y_and_z_at_300_k_w_per_m_k": [1.26, 1.16, 1.13], "by_temperature_w_per_m_k": {"100 K": 0.511, "150 K": 0.77, "200 K": 0.956, "250 K": 1.09, "300 K": 1.19, "400 K": 1.31, "500 K": 1.38, "600 K": 1.42}}, "dielectric_response": {"method": "Perturbation theory in r²SCAN+rVV10 by our DFT code, on a shifted 2×2×2 mesh, with the ions' part from the harmonic modes at Γ. One soft mode can dominate that part in a cell.", "known_error": "These weren't themselves checked against measurements. In 356 oxide cells both constants were a median 2% above those of a method in VASP, whose static constant erred by about 25% against measured oxides. That one was 1.6 to 1.8 times too high for five of nine films with much La or Zr, and only 0.4 to 0.6 of the four highest measured constants, those of Nb₂O₅, SrTa₂O₆, LaLuO₃ and a bismuth borate.", "electronic_dielectric_constant": 2.52, "static_dielectric_constant": 6.89, "mean_born_charges_e": {"Al": 2.57, "Li": 1.06, "O": -1.71, "Si": 3.0}}, "run_times": ["r²SCAN+rVV10 relaxation, perturbation theory with a field and Allen–Feldman sums in our DFT code (103 atoms): 324 s on 16 vCPUs (AMD EPYC)."]}